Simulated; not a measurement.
{"series": "Ru(EtCp)2* + O* → Ru(cyclo[C(CHCH3)CHCHCHCH])(EtCp)* + OH* (EtCp is ethylcyclopentadienyl, C7H9) on Ru(0001)", "what_changes": "the layer that covers the face", "about": "These values are gathered from the members' own records, and the series may have further members that aren't given here. A pair of members is compared in the methods that have both. The methods disagree on it if two put it in opposite orders, each by more than any stated margin, and it's otherwise too close to tell if one is within that margin. Signs are counted likewise. A percentage is null where the mean size is within the margin. Agreement between methods doesn't show that they're right.", "quantities": [{"quantity": "the top above the reactants, in eV", "methods_and_checks": ["Plane-wave PAW DFT. rev-vdW-DF2 made the structures and vibrations, from starts that learned potentials proposed, and r²SCAN+rVV10, optB88-vdW and RPBE are single points on those structures. optB88-vdW is close kin to rev-vdW-DF2, so their agreement shows little. RPBE has no dispersion, so it binds large fragments too weakly, to the slab and to each other. A star marks what is adsorbed. Energies are electronic, with no zero-point energy unless they say so. PET-MAD ran with D3 dispersion. A covered cell keeps its whole layer, and no barrier to getting through that is counted. Against 15 barriers of small molecules on Ru, Rh, Ir and NiAl, derived from measurements (three are those of functionals that match molecular beams, one of them RPBE), the mean absolute error was 0.41 eV (46% of the mean size) in rev-vdW-DF2, 0.50 (55%) in r²SCAN+rVV10, 0.35 (39%) in optB88-vdW and 0.16 (18%) in RPBE. On average rev-vdW-DF2 put the 7 from the gas 0.56 eV (77%) too low, the 5 splittings on the surface 0.29 eV (31%) too low and the 3 recombinations 0.28 eV (22%) too high. In rev-vdW-DF2, 29 differences between them of over 0.2 eV (0.87 on average) were 58% off, and 86% had the right sign. So rev-vdW-DF2 missed our pass mark (0.2 eV and 25%, with differences under 50% off and 85% right in sign). RPBE met it. Trends between faces are barely tested. No measured case had a halogen, a precursor or a large ligand, or was on Mo or a silicide. That check is of clean faces. Among spectators only two values were checked, water's binding among O on Ru and CO's barrier to burning among O on Rh (with 0.44 of a layer, against the measured 0.5), and the mean absolute error was 0.18 eV (20% of the mean size) in rev-vdW-DF2, 0.33 (37%) in r²SCAN+rVV10, 0.18 (21%) in optB88-vdW and 0.27 (30%) in RPBE. These are too few for a pass."], "members": [{"member": "O*, 8 in the cell, or 5.0 a nm²", "note": "On the lowest proposed path DFT found no saddle, and its products relaxed straight back to the reactants. The path may rise further, so the barrier is a lower bound for it.", "rev-vdW-DF2": 1.39, "r²SCAN+rVV10": 1.5, "optB88-vdW": 1.4, "RPBE": 1.44}, {"member": "O*, 12 in the cell, or 7.5 a nm²", "rev-vdW-DF2": 1.55, "r²SCAN+rVV10": 1.46, "optB88-vdW": 1.55, "RPBE": 2.01}], "agreement": {"margin": 0.05, "all methods but RPBE": {"on_each_member's_sign": {"agree": 2, "disagree": 0}, "on_each_pair's_order": {"agree": 0, "disagree": 0, "too_close_to_tell": 1}}, "all methods": {"on_each_member's_sign": {"agree": 2, "disagree": 0}, "on_each_pair's_order": {"agree": 0, "disagree": 0, "too_close_to_tell": 1}}, "r²SCAN+rVV10 against rev-vdW-DF2": {"on_each_member's_sign": {"agree": 2, "disagree": 0}, "on_each_pair's_order": {"agree": 0, "disagree": 0, "too_close_to_tell": 1}, "mean_difference": 0.01, "mean_absolute_difference_as_percent_of_the_mean_size": 6.8, "mean_absolute_difference_in_changes_between_members_as_percent_of_their_mean_size": 125.0}, "optB88-vdW against rev-vdW-DF2": {"on_each_member's_sign": {"agree": 2, "disagree": 0}, "on_each_pair's_order": {"agree": 1, "disagree": 0}, "mean_difference": 0.005, "mean_absolute_difference_as_percent_of_the_mean_size": 0.3, "mean_absolute_difference_in_changes_between_members_as_percent_of_their_mean_size": 6.2}, "RPBE against rev-vdW-DF2": {"on_each_member's_sign": {"agree": 2, "disagree": 0}, "on_each_pair's_order": {"agree": 1, "disagree": 0}, "mean_difference": 0.255, "mean_absolute_difference_as_percent_of_the_mean_size": 17.3, "mean_absolute_difference_in_changes_between_members_as_percent_of_their_mean_size": 256.2}}}]}